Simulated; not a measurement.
{"material": "amorphous Hf₅₃Ti₄₇ oxide", "nominal_atomic_percent": {"Hf": 17.67, "O": 66.67, "Ti": 15.67}, "how_its_cells_were_made": "The learned potential PET-MAD-S 1.6 cooled 6 melts of about 102 atoms (starting temperature 3800 to 4200 K) at 85 to 92 K/ps, with its pressure corrected to DFT's, to 45% of their starting temperature, and then to 300 K in a few ps. VASP, in r²SCAN+rVV10 without spin, then relaxed each glass's atoms and volume at 0 K. Springs kept the hot anions from pairing. So fast a quench leaves more disorder than a real glass has, and the composition may really crystallise or unmix.", "cell": "Number 6 of 6. One cell's values scatter about the glass's.", "atoms_in_the_cell": {"Hf": 18, "O": 68, "Ti": 16}, "structure": {"method": "A learned potential's quench, last relaxed in r²SCAN+rVV10 by our DFT code.", "cubic_cell_side_angstrom": 10.584, "positions_angstrom": {"Hf": [[7.85, 2.24, 7.47], [1.74, 1.23, 9.14], [6.13, 6.35, 2.73], [7.24, 7.48, 10.04], [3.31, 4.28, 4.82], [1.0, 2.22, 6.33], [1.39, 8.92, 3.97], [4.48, 0.8, 0.15], [0.59, 8.29, 10.21], [3.44, 1.29, 3.53], [9.63, 0.63, 4.17], [6.99, 3.79, 10.26], [7.73, 7.57, 5.92], [8.65, 10.46, 10.0], [5.65, 4.89, 7.43], [6.21, 9.67, 7.9], [4.26, 7.68, 5.74], [8.14, 8.89, 2.44]], "O": [[7.92, 3.04, 1.43], [4.2, 3.47, 6.66], [6.85, 3.74, 6.11], [0.49, 6.72, 1.13], [8.01, 0.29, 1.35], [4.1, 6.58, 1.67], [4.09, 9.34, 0.48], [9.32, 3.63, 7.45], [8.43, 1.09, 5.83], [0.02, 1.21, 10.55], [10.06, 9.38, 8.86], [6.84, 9.56, 9.89], [8.33, 2.01, 9.65], [6.2, 3.11, 8.49], [2.46, 7.37, 9.86], [9.5, 6.7, 9.64], [1.93, 2.4, 2.43], [2.52, 1.01, 0.51], [3.69, 2.21, 9.33], [5.09, 0.75, 2.15], [9.03, 6.07, 6.46], [10.09, 4.92, 3.81], [7.88, 6.08, 1.06], [2.51, 2.33, 4.99], [9.15, 4.27, 10.0], [2.69, 8.77, 5.42], [0.57, 7.21, 4.84], [7.63, 7.39, 3.84], [1.1, 0.35, 3.48], [7.23, 4.74, 3.26], [1.63, 3.26, 8.18], [7.4, 7.99, 8.03], [9.18, 8.91, 6.09], [0.85, 9.55, 1.1], [5.19, 7.28, 9.81], [3.15, 9.9, 2.97], [0.33, 0.17, 5.73], [3.31, 5.94, 6.2], [1.38, 4.37, 5.93], [6.03, 1.07, 6.94], [6.02, 6.5, 6.32], [10.41, 2.51, 4.66], [2.7, 1.12, 7.24], [9.88, 9.26, 3.39], [4.68, 0.03, 8.87], [2.32, 7.7, 2.67], [2.6, 4.98, 0.44], [8.1, 0.16, 8.03], [7.58, 10.36, 3.7], [6.91, 2.07, 3.83], [5.56, 4.85, 0.58], [10.53, 4.07, 1.35], [4.75, 0.52, 4.85], [4.95, 7.92, 3.77], [7.17, 5.45, 8.83], [6.38, 9.21, 5.86], [8.93, 8.63, 0.52], [0.07, 1.23, 7.92], [4.44, 8.48, 7.62], [3.92, 5.16, 8.63], [2.03, 9.75, 9.17], [10.01, 1.78, 2.32], [4.53, 3.03, 3.68], [4.98, 5.34, 4.2], [0.63, 5.75, 8.01], [5.99, 2.09, 0.36], [2.04, 4.82, 3.29], [6.38, 8.09, 1.57]], "Ti": [[2.15, 5.98, 1.86], [4.18, 5.78, 10.43], [0.47, 3.39, 3.09], [2.21, 4.9, 7.69], [10.58, 5.67, 5.32], [4.32, 1.82, 7.66], [9.59, 5.68, 0.66], [1.04, 0.72, 1.63], [4.07, 8.51, 2.23], [6.26, 3.78, 4.32], [9.38, 5.3, 8.19], [6.81, 1.5, 2.03], [3.6, 8.69, 9.33], [9.76, 10.21, 7.14], [6.47, 0.43, 5.09], [9.5, 2.67, 0.57]]}}, "density": {"method": "The volume that VASP's r²SCAN+rVV10 gave after the learned potential's quench.", "known_error": "It was 4% from the measured density (root mean square) in 45 oxide glasses and dense films.", "g_per_cm3": 7.1}, "thermal_conductivity": {"method": "Calculated by the harmonic theory of Allen and Feldman, in r²SCAN+rVV10 without spin, by our plane-wave PAW DFT code. That relaxed the cell's atoms again at its volume, to 0.003 eV/Å, and found its force constants by perturbation theory, at 500 eV and Γ. They were interpolated to 4×4×4 wavevectors, with the long-ranged forces of the Born charges. A mode's diffusivity sums its couplings to the others by the heat flux, and we gave that sum's delta function a Gaussian's standard deviation of 1.2 meV, which is four spacings of the lower half of the modes. The modes have Bose–Einstein statistics, and the structure is frozen at every temperature. Anharmonicity, the long free paths of sound waves, any electrons' heat and a film's interfaces are left out.", "known_error": "It usually reads low, and it failed its check on films. For about 55 bulk oxide glasses at room temperature, it gave a median 0.8 of the measured value, and 0.65 to 1.1 for eight in ten. About a quarter of those were measured as diffusivities, which we multiplied by our own heat capacities. For 19 oxide and nitride films the median was 0.8 too, but that range was 0.5 to 1.6, and it predicted the changes between one laboratory's films no better than assuming none. In–Zn and In–Ga–Zn oxides read 0.45 to 0.75, and no oxide of Hf or Zr could be checked. Other temperatures are nearly unchecked, and the cold values can be much lower still, as Si₃N₄'s was at 100 K.", "cautions": ["Some of these results are doubtful; see the notes after them."], "at_300_k_w_per_m_k": 0.946, "along_x_y_and_z_at_300_k_w_per_m_k": [0.943, 0.906, 0.99], "by_temperature_w_per_m_k": {"100 K": 0.425, "150 K": 0.613, "200 K": 0.76, "250 K": 0.868, "300 K": 0.946, "400 K": 1.05, "500 K": 1.1, "600 K": 1.14}, "notes_on_the_results": {"cautions": ["In this cell, some interpolated modes away from Γ are imaginary, and are left out."]}}, "dielectric_response": {"method": "Perturbation theory in r²SCAN+rVV10 by our DFT code, on a shifted 2×2×2 mesh, with the ions' part from the harmonic modes at Γ. One soft mode can dominate that part in a cell.", "known_error": "These weren't themselves checked against measurements. In 356 oxide cells both constants were a median 2% above those of a method in VASP, whose static constant erred by about 25% against measured oxides. That one was 1.6 to 1.8 times too high for five of nine films with much La or Zr, and only 0.4 to 0.6 of the four highest measured constants, those of Nb₂O₅, SrTa₂O₆, LaLuO₃ and a bismuth borate.", "electronic_dielectric_constant": 4.96, "static_dielectric_constant": 26.7, "mean_born_charges_e": {"Hf": 5.28, "O": -2.54, "Ti": 4.85}}, "run_times": ["r²SCAN+rVV10 relaxation, perturbation theory with a field and Allen–Feldman sums in our DFT code (102 atoms): 666 s on 16 vCPUs (AMD EPYC)."]}